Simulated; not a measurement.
{"formula": "RbKS", "space_group": "Pnma", "property": "dielectric response", "method": {"name": "r²SCAN perturbation theory for the field, and r²SCAN+rVV10 finite displacements for the vibrations, at 0 K", "program": "dft", "known_error": "In our tests against measurements, in r²SCAN, electronic permittivities of main-group and closed-shell compounds were typically 4% too high (65 crystals), and static ones under 20 were 4% off (85, mostly measured at room temperature)."}, "notes": ["The indices and the reflectance, at normal incidence, hold well below the gap and above the vibrations, and the polarisability is by Clausius and Mossotti's relation. A single permittivity is a mean over directions, and the single index and the reflectance follow from the mean electronic permittivity. The principal indices are listed lowest first, and the birefringence is their spread.", "Tensors have x along a and y in the plane of a and b, and a Born tensor is that of the atom at its site's listed position, with a row for each direction of the field.", "The listed frequencies are harmonic, at Γ and transverse, with each degenerate set given once. Stability away from Γ wasn't calculated.", "The remaining notes are on the crystal's structure and ground state.", "The gap in r²SCAN+rVV10 is typically 20 to 30% too narrow, by our tests."], "caution": "The crystal's structure or ground state is in some doubt; see the notes after the results.", "values": {"static_permittivity": 7.57, "electronic_permittivity": 3.25, "ionic_permittivity": 4.32, "refractive_index": 1.8, "principal_refractive_indices": [1.795, 1.806, 1.807], "birefringence": 0.012, "reflectance_below_the_gap": 0.082, "electronic_polarisability_Å3_per_formula_unit": 9.71, "static_permittivity_tensor": [[7.93, 0, 0], [0, 7.51, 0], [0, 0, 7.25]], "electronic_permittivity_tensor": [[3.27, 0, 0], [0, 3.22, 0], [0, 0, 3.26]], "born_charges_e": [{"site": "Rb", "mean": 1.11, "tensor": [[1.1, 0, 0.02], [0, 1.14, 0], [0.03, 0, 1.08]]}, {"site": "K", "mean": 0.97, "tensor": [[0.98, 0, -0.02], [0, 0.95, 0], [-0.01, 0, 0.99]]}, {"site": "S", "mean": -2.08, "tensor": [[-2.09, 0, 0.02], [0, -2.08, 0], [-0.04, 0, -2.08]]}], "infrared_active_frequencies_cm-1": [53, 65, 88, 92, 93, 117, 146, 150, 155, 177, 195, 205], "permittivity_that_each_adds": [0.08, 0.13, 0.63, 0.27, 0.46, 0.0, 0.28, 0.87, 0.19, 0.8, 0.55, 0.05], "other_optical_frequencies_cm-1": [53, 54, 60, 61, 62, 70, 76, 81, 90, 92, 93, 118, 125, 140, 150, 176, 177, 179, 180, 196, 202], "highest_polar_longitudinal_frequency_cm-1": 248}, "structure": {"cell": {"a": 8.135, "b": 4.977, "c": 9.38}, "sites": [["Rb", "4c", 0.0209, 0.25, 0.1821], ["K", "4c", 0.1502, 0.25, 0.576], ["S", "4c", 0.2635, 0.25, 0.8923]], "relaxed_in": "r²SCAN+rVV10", "starting_structure": "a calculated one from the Materials Project"}, "ground_state": {"method": "r²SCAN+rVV10", "program": "dft", "energy_above_hull_meV_per_atom": 0, "magnetic_order": "none"}, "notes_on_the_results": {"notes": ["Of the 4.32 that the ions add to the mean permittivity, 0.87 comes from the vibration at 150 cm⁻¹ (kinetic energy 49% S and 47% K), 0.80 from that at 177 cm⁻¹ (58% S and 42% K) and 0.63 from that at 88 cm⁻¹ (45% Rb, 33% K and 22% S). The lowest vibration that adds 0.1 or more is at 65 cm⁻¹ (61% Rb and 30% K), and adds 0.13. The polar vibrations' mean frequency, weighted by what each adds and taken over inverse squares, is 119 cm⁻¹. That leaves out those under 65 cm⁻¹, which together add only 0.08.", "The lowest optical vibration's kinetic energy is 96% Rb, and the highest one's 88% S and 10% K.", "The structure's symmetry forbids piezoelectricity.", "The remaining notes are on the crystal's structure and ground state.", "Learned potentials relaxed some other structures of this formula and put them higher, and DFT didn't calculate them, so one may still be lower."]}, "run_times": {"this_property": ["r²SCAN+rVV10 finite-difference Γ-point phonons with their ground state (12 atoms, 54 k-points): 48 s on 16 vCPUs (AMD EPYC).", "r²SCAN DFPT permittivity and Born charges with their ground state (12 atoms, 54 k-points, further k-points of its own for the field's response): 13 s on 16 vCPUs (AMD EPYC).", "Together these used 16 vCPU-minutes."]}}